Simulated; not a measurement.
{"formula": "MgAl2S4", "space_group": "R-3m", "property": "one free layer's structure and bands, and the energy to peel it off the crystal", "method": {"name": "r²SCAN+rVV10, with HSE06 for the gap that is marked so", "program": "dft", "known_error": "In our tests its exfoliation energies lay within the wide scatter of measurements for three crystals and 35% under the one measurement for a fourth, the gaps of 11 monolayers were on average a fifth narrower than tunnelling spectra give on a substrate (which itself narrows them), and the ionisation energies of three dichalcogenides were within 0.15 eV of the usual values on a substrate, so that with the narrow gaps their affinities came out 0.4 to 0.6 eV too large, while wide-gap BN's ionisation energy was 1.5 eV too small. Those tests were all without HSE06."}, "notes": ["The layer's values leave out spin–orbit coupling.", "The shortest contact between the crystal's layers is S–S.", "The layer was relaxed with about 14 Å of vacuum between its images, keeping its symmetry, and wasn't tested for distortions or unstable vibrations. Its cell is converged to about 0.3% by its stress, with any steps made between relaxations in fixed cells.", "The space group and the ground state are the bulk crystal's, as are the sizes of the errors in the later notes, though their warnings about the method hold for the layer too.", "The remaining notes are on the crystal's structure and ground state.", "The gap in r²SCAN+rVV10 is typically 20 to 30% too narrow, by our tests."], "caution": "Some of these results are doubtful; see the notes after them.", "structure": {"free_layer": {"layer_group_in_its_standard_setting": "p-3m1", "cell": {"a": 3.685, "b": 3.685, "gamma": 120.0}, "columns": ["element", "x", "y", "height_Å"], "atoms": [["Mg", 0.0, 0.0, 0.0], ["Al", 0.3333, 0.6667, -3.535], ["Al", 0.6667, 0.3333, 3.535], ["S", 0.0, 0.0, -4.49], ["S", 0.3333, 0.6667, -1.379], ["S", 0.6667, 0.3333, 1.379], ["S", 0.0, 0.0, 4.49]], "relaxed_in": "r²SCAN+rVV10"}, "bulk_crystal": {"cell": {"a": 3.685, "c": 36.643}, "sites": [["Mg", "3a", 0, 0, 0], ["Al", "6c", 0, 0, 0.2369], ["S", "6c", 0, 0, 0.1224], ["S", "6c", 0, 0, 0.2957]], "relaxed_in": "r²SCAN+rVV10", "starting_structure": "a calculated one from the Materials Project"}}, "values": {"exfoliation_energy_meV_per_Å2": 15.1, "exfoliation_energy_meV_per_atom": 25, "layer_band_gap_eV": 2.53, "layer_gap_is_direct": false, "layer_least_direct_gap_eV": 2.84, "layer_valence_top_at": "Γ", "layer_conduction_bottom_at": "M", "layer_band_gap_hse06_eV": 3.06, "layer_ionisation_energy_eV": 5.6, "layer_electron_affinity_eV": 3.07, "layer_magnetic_order": "none", "layer_thickness_between_outermost_nuclei_Å": 8.98, "layer_strain_when_freed_percent": 0.0, "layer_spacing_in_the_crystal_Å": 12.21, "shortest_contact_between_layers_Å": 3.88}, "ground_state": {"method": "r²SCAN+rVV10", "program": "dft", "energy_above_hull_meV_per_atom": 38, "magnetic_order": "none"}, "notes_on_the_results": {"notes": ["Where the edges lie is less sure than the gap, since other valleys may come close.", "In HSE06, by the DFT code, at the same positions and without spin–orbit coupling, the layer's gap is 3.06 eV, indirect by 0.20 eV. The crystal's gap in HSE06 is 2.98 eV.", "The remaining notes are on the crystal's structure and ground state.", "The crystal lies 38 meV per atom above another structure of this formula, a measured one (COD 1536643) in space group Pnma."]}, "run_times": {"this_property": ["r²SCAN+rVV10 single point, 6 runs (7 atoms): from 3 s (36 k-points, cell with vacuum) to 5 s (108 k-points) on 4 vCPUs (AMD EPYC), summing to 25 s.", "r²SCAN+rVV10 relaxation in a fixed cell, 2 runs (7 atoms, 36 k-points, cell with vacuum): 5 s (4 steps) and 8 s (3 steps) on 4 vCPUs (AMD EPYC).", "r²SCAN+rVV10 single point with band energies, 3 runs (7 atoms, 36 k-points, cell with vacuum): from 8 s to 11 s (both of those: bands at 42 k-points) on 4 vCPUs (AMD EPYC), summing to 28 s.", "HSE06 single point with band energies, 2 runs (7 atoms, bands at 2 k-points): 10 s (36 k-points, cell with vacuum) and 10 s (100 k-points) on 16 vCPUs (AMD EPYC).", "Together these used 9.7 vCPU-minutes."]}}